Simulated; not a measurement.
{"formula": "NaSCN·2H2O", "space_group": "P-1", "property": "spin–orbit splittings at the band edges", "method": {"name": "r²SCAN with spin–orbit coupling", "program": "dft", "known_error": "In our tests on 11 semiconductors with no atom heavier than tellurium, r²SCAN's split-off energies were typically 5% under the measured ones (in Carrier and Wei, arXiv:cond-mat/0403409), while its gaps are usually too narrow, and its spin splittings have had only one test against measurement (Sakano et al., arXiv:1205.3005)."}, "notes": ["The bands, and so the gap, were made self-consistent with spin–orbit coupling, with no atom moved.", "The crystal has an inversion, which with time reversal keeps every level twofold, so no band's spins are split.", "Coordinates of k are in the reciprocal axes of the conventional cell.", "The remaining notes are on the crystal's structure and ground state.", "The gap in r²SCAN+rVV10 is typically 20 to 30% too narrow, by our tests."], "structure": {"cell": {"a": 6.576, "b": 6.618, "c": 11.693, "alpha": 98.12, "beta": 91.23, "gamma": 103.57}, "sites": [["Na", "2i", 0.0682, 0.1058, 0.1503], ["Na", "2i", 0.2262, 0.4021, 0.4384], ["C", "2i", 0.1057, 0.4788, 0.7142], ["C", "2i", 0.4794, 0.9129, 0.2358], ["O", "2i", 0.0204, 0.0583, 0.3486], ["O", "2i", 0.1784, 0.1752, 0.963], ["O", "2i", 0.3308, 0.3943, 0.2415], ["O", "2i", 0.4869, 0.7198, 0.4984], ["N", "2i", 0.0377, 0.3945, 0.6212], ["N", "2i", 0.4178, 0.0195, 0.6774], ["H", "2i", 0.0409, 0.9266, 0.3687], ["H", "2i", 0.1318, 0.9606, 0.6504], ["H", "2i", 0.172, 0.3056, 0.9346], ["H", "2i", 0.3138, 0.5117, 0.2036], ["H", "2i", 0.3246, 0.1701, 0.9565], ["H", "2i", 0.4521, 0.8185, 0.5609], ["H", "2i", 0.4807, 0.1983, 0.5648], ["H", "2i", 0.4708, 0.3801, 0.2219], ["S", "2i", 0.2001, 0.598, 0.8434], ["S", "2i", 0.3392, 0.8143, 0.1159]], "relaxed_in": "r²SCAN+rVV10", "starting_structure": "a calculated one from the Materials Cloud three-dimensional crystals database, as copied in the data set Massive Atomic Diversity"}, "values": {"r²SCAN_gap_without_the_coupling_eV": 4.92, "r²SCAN_gap_with_the_coupling_eV": 4.92, "valence_top_at": "zone-boundary point k = (0.5, 0, −0.5)", "conduction_bottom_at": "near k = (0.04, 0.13, −0.08)", "valence_spin_splitting_meV": 0, "valence_spin_splitting_coefficient_α_eV_Å": 0, "conduction_spin_splitting_meV": 0, "conduction_spin_splitting_coefficient_α_eV_Å": 0}, "ground_state": {"method": "r²SCAN+rVV10", "program": "dft", "energy_above_hull_meV_per_atom": 90, "magnetic_order": "none"}, "notes_on_the_results": {"notes": ["Without the coupling, neither edge is a threefold level that lies clear of the other bands, so no split-off energy is given."]}, "run_times": {"this_property": ["r²SCAN single point, 2 runs (40 atoms): 8 s (24 k-points) and 18 s (100 k-points) on 16 vCPUs (AMD EPYC).", "r²SCAN single point with band energies, 4 runs (40 atoms, 24 k-points): from 12 s (bands at 15 k-points) to 18 s (bands at 110 k-points) on 16 vCPUs (AMD EPYC), summing to 59 s.", "r²SCAN+SOC single point with band energies (40 atoms, 24 k-points, with a search for the band edges over many further k-points): 28 s on 16 vCPUs (AMD EPYC).", "Together these used 30 vCPU-minutes."]}}